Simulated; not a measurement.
{"formula": "BN", "space_group": "F-43m", "property": "relaxed structure and ground state", "method": {"name": "PBE+D3", "program": "dft", "in_general": "The crystal is relaxed with density functional theory in a plane-wave PAW code, using PBE+D3, with spin. That is PBE, a GGA functional, with the D3(BJ) correction for dispersion forces. DFT starts from a learned potential's guess (PET-MAD or PET-OMat) where that lies near the starting structure, and from the starting structure too where the guess goes far. A few collinear magnetic orders are tried wherever a moment survives, and the relaxation keeps the starting symmetry unless such an order lowers it. All this is at 0 K, for perfectly ordered crystals, without zero-point energy, spin–orbit coupling or a Hubbard U."}, "values": {"volume_Å3_per_atom": 5.86, "density_g_per_cm3": 3.51, "formation_energy_eV_per_atom": -1.277, "band_gap_eV": 4.48, "least_direct_gap_eV": 8.86, "magnetic_order": "none"}, "structure": {"cell": {"a": 3.607}, "sites": [["B", "4a", 0, 0, 0], ["N", "4c", 0.25, 0.25, 0.25]], "relaxed_in": "PBE+D3", "starting_structure": "a measured one from the Crystallography Open Database", "before_relaxation": {"space_group": "F-43m", "cell": {"a": 3.615}, "sites": [["B", "4a", 0, 0, 0], ["N", "4c", 0.25, 0.25, 0.25]]}}, "measured": ["Measured at an unlisted temperature: a = 3.615 Å (Wyckoff, Crystal Structures, volume 1, 1963; COD 9008834). That crystal was made under high pressure. The relaxed volume is 0.7% smaller."], "notes_on_the_results": {"notes": ["Relaxed BN: space group F-43m, 2 atoms in the primitive cell, 5.86 Å³ per atom, 3.51 g/cm³", "Neighbours: B has 4 N at 1.56 Å. N has 4 B at 1.56 Å.", "Formation energy: −1.277 eV per atom, from α-rhombohedral B (space group R-3m) and N₂ molecules.", "Magnetism: no moments survive from a start with parallel spins.", "Band gap (PBE+D3): 4.48 eV, indirect, from Γ to X. The least direct gap is 8.86 eV, at Γ."]}, "run_times": {"this_calculation": ["PBE+D3 single point, 2 runs (2 atoms): 1 s (9×9×9 k-mesh, spin-polarised) and 1 s (15×15×15 k-mesh) on 4 vCPUs (Intel Xeon).", "PBE+D3 relaxation (2 atoms, 9×9×9 k-mesh, 4 steps): 2 s on 4 vCPUs (Intel Xeon).", "PBE+D3 single point with band energies, 2 runs (2 atoms, 9×9×9 k-mesh): 1 s (bands at 146 k-points) and 1 s (bands at 5 k-points) on 4 vCPUs (Intel Xeon).", "s-dftd3, D3 dispersion energies at several volumes (2 atoms): 1 s on 4 vCPUs (AMD EPYC).", "Together these used 28 vCPU-seconds."]}}